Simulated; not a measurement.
{"conductor": "MoSi2 (C11b)", "boundary": "(112)[1-10] symmetric tilt boundary", "disorientation_deg": 60, "series": ["The resistance of grain boundaries in MoSi2 (C11b): symmetric tilt about [1-10]", "The resistance of grain boundaries in MoSi2 (C11b): twins by 180° about the boundary's normal", "The resistance of the (112)[1-10] symmetric tilt boundary in C11b conductors"], "method": "Landauer transmission at zero bias between two semi-infinite perfect crystals, from plane-wave PAW DFT in our DFT code, in r²SCAN, PBEsol and LAK (the meta-GGA of Lebeda, Aschebrock and Kümmel), all on one structure. The junction's potential comes from a slab of 107 atoms, with about 25 Å or more of each crystal, k-points that span 38 Å or more, a Gaussian smearing of 0.1 eV and no search for lower electronic states. The program then solved that slab again with Fermi–Dirac occupations at 300 K, on k-points that it chose for an error of 1% in the resistance (196 inequivalent ones in r²SCAN, where the table of runs counts the first run's). Each crystal's potential comes from a bulk run of its own. The plane waves fade out smoothly around 450 eV in r²SCAN, 300 eV in PBEsol and 570 eV in LAK. The conductance per area, G, is averaged over the electrons' energies at 300 K, with the atoms at rest, and is summed over 905 inequivalent k-points in r²SCAN, which the program refined. With G₁ and G₂ the perfect crystals' ballistic conductances, the specific resistance is 1/G − (1/G₁ + 1/G₂)/2, a formula that takes the arriving electrons' directions to be randomised. 1 fΩ m² is 10⁻¹⁵ Ω m².", "structure_found_by": "The clean boundary is flat, ordered and at 0 K. 1,605 trials on interatomic potentials, ranked by the learned potential PET-MAD, proposed its forms, at the crystal's own composition. r²SCAN relaxed the best in a periodic bicrystal, whose boundaries are about 14 Å apart, and this is the lowest that ended soundly, or the simplest that ties with it. It was then set between two perfect crystals at r²SCAN's lattice, which were held at the offset of that bicrystal's grains, and r²SCAN relaxed the 21 Å between them again, in a slab with about 7 Å or more of each.", "tests": "On 15 ordered grain boundaries in 11 conductors, 25 Å of each crystal in the slab changed the resistance by at most 0.5%. Relaxing a region about 10 Å thicker around each of those boundaries changed its resistance by at most 2%. As a second code, SIESTA with TBtrans repeated 200 of our smaller ordered boundaries in PBEsol, on the same structures and by the same formula. Of those, 95 had a guest, and 183 were drawn at random. It gave no result on 2 more. Our DFT code's whole resistance differed from SIESTA's by a median 1.3%, and by at most 20%.", "lab_check": "We found no usable measurement of the resistance of a boundary or fault in such a compound. On elemental metals' clean boundaries this method missed its lab check, as in earlier studies, since real polycrystals resisted up to several times as much.", "doubts": ["Some of these results are doubtful; see the notes after them."], "results": {"r²SCAN": {"specific_resistance_fOhm_m2": 14.8, "conductance_per_fOhm_m2": 0.04455, "perfect_crystal's_ballistic_conductance_per_fOhm_m2": 0.13, "percent_of_channels_reflected": 65.8, "program's_estimate_of_the_k_sum's_error_in_the_conductance_percent": 0.7}, "PBEsol": {"specific_resistance_fOhm_m2": 13.6, "conductance_per_fOhm_m2": 0.04873, "perfect_crystal's_ballistic_conductance_per_fOhm_m2": 0.144, "percent_of_channels_reflected": 66.3, "program's_estimate_of_the_k_sum's_error_in_the_conductance_percent": 0.7}, "LAK": {"specific_resistance_fOhm_m2": 16.3, "conductance_per_fOhm_m2": 0.04015, "perfect_crystal's_ballistic_conductance_per_fOhm_m2": 0.116, "percent_of_channels_reflected": 65.5, "program's_estimate_of_the_k_sum's_error_in_the_conductance_percent": 0.7}}, "range_across_methods_as_percent_of_their_mean": 18.3, "resistivity_that_one_such_boundary_across_a_line_every_10_nm_would_add_uOhm_cm": {"r²SCAN": 148, "PBEsol": 136, "LAK": 163}, "copper_calculated_likewise": {"boundary": "Σ5 (210)[001] symmetric tilt boundary", "specific_resistance_fOhm_m2": {"r²SCAN": 0.142, "PBEsol": 0.14, "LAK": 0.146}, "this_boundary's_over_that": {"r²SCAN": 100, "PBEsol": 97, "LAK": 110}}, "the_boundary": {"about": "In r²SCAN, for the clean boundary in the periodic bicrystal. A bond joins unlike atoms within 3.28 Å. An atom is disturbed if its neighbours lie, as a root mean square, over a tenth of the shortest bond from their places in either grain.", "lattice_constants_A": [3.202, 3.202, 7.818], "energy_J_m2": 1.623, "excess_volume_A3_per_A2": 0.39, "repeat's_area_A2": 20.5, "the_boundary's_plane_is": "a mirror", "disturbed_atoms_per_nm2": 34.2, "net_bonds_missing_per_nm2": 9.8, "shortest_distances_A": {"bicrystal": {"Mo–Mo": 3.16, "Mo–Si": 2.44, "Si–Si": 2.26}, "bulk": {"Mo–Mo": 3.2, "Mo–Si": 2.6, "Si–Si": 2.58}}}, "its_electrons": {"method": "r²SCAN", "percent_reflected_at_0.15_eV_below_the_Fermi_level_at_it_and_0.15_eV_above": [70, 66, 60], "least_and_most_Bader_charge_e": {"between_the_crystals": {"Mo": [0.14, 0.39], "Si": [-0.19, -0.03]}, "in_the_lower_crystal": {"Mo": 0.15, "Si": -0.08}}}, "structure": {"repeat_in_the_plane_A": [[4.528, 0.0, 0.0], [0.0, 4.5174, 0.0]], "lower_crystal": {"fills_the_heights_below_A": 3.789, "vectors_A": [[0.0, 4.5174, 0.0], [-4.528, 0.0, 0.0], [2.264, 1.1347, 1.9591]], "atoms_A": [["Mo", 1.132, 7.333, 4.111], ["Si", 1.132, 5.064, 5.425], ["Si", 1.132, 2.836, 6.716]]}, "atoms_between_A": [["Mo", 1.132, 2.814, 4.112], ["Si", 3.396, 1.698, 4.754], ["Si", 1.132, 0.544, 5.419], ["Mo", 3.396, 3.948, 6.072], ["Si", 1.132, 2.831, 6.715], ["Si", 3.396, 1.68, 7.395], ["Mo", 1.132, 0.562, 8.014], ["Si", 3.396, 3.964, 8.681], ["Si", 1.132, 2.816, 9.36], ["Mo", 3.396, 1.697, 10.008], ["Si", 1.132, 0.562, 10.545], ["Si", 3.396, 3.959, 11.352], ["Mo", 1.132, 2.826, 11.9], ["Si", 3.396, 1.784, 12.757], ["Si", 1.132, 0.504, 12.97], ["Mo", 3.396, 4.003, 14.1], ["Si", 1.132, 0.504, 15.23], ["Si", 3.396, 1.784, 15.444], ["Mo", 1.132, 2.826, 16.3], ["Si", 3.396, 3.959, 16.848], ["Si", 1.132, 0.562, 17.655], ["Mo", 3.396, 1.697, 18.192], ["Si", 1.132, 2.816, 18.84], ["Si", 3.396, 3.964, 19.519], ["Mo", 1.132, 0.562, 20.186], ["Si", 3.396, 1.68, 20.805], ["Si", 1.132, 2.831, 21.485], ["Mo", 3.396, 3.948, 22.128], ["Si", 1.132, 0.544, 22.781], ["Si", 3.396, 1.698, 23.447], ["Mo", 1.132, 2.814, 24.089]], "upper_crystal": {"fills_the_heights_above_A": 24.412, "vectors_A": [[0.0, -4.5174, 0.0], [4.528, 0.0, 0.0], [-2.264, -1.1347, 1.9591]], "atoms_A": [["Mo", 3.396, -2.815, 18.211], ["Si", 3.396, -0.547, 19.525], ["Si", 3.396, 1.682, 20.816]]}}, "notes_on_the_results": {"doubts": ["In r²SCAN, PBEsol and LAK: a crystal has few channels. ", "In the transmission's longer slab r²SCAN leaves a force of 0.12 eV/Å on a relaxed atom."]}, "run_times": ["r²SCAN relaxation between two leads, in our DFT code (53 atoms): 12 s on one H200.", "r²SCAN transmission in our DFT code (107 atoms): 119 s on one H200.", "PBEsol transmission in our DFT code (107 atoms): 85 s on one H200.", "LAK transmission in our DFT code (107 atoms): 166 s on one H200."]}